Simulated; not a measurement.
{"formula": "K2BiCu3F12", "space_group": "R-3m", "property": "relaxed structure and formation energy", "method": {"name": "r²SCAN", "program": "dft", "known_error": "On oxides and halides in our tests, it missed measured formation enthalpies by 0.07 eV per atom and volumes by 1% on average. Its competing phases and elements may have used any of our builds. Put on one zero, their energies agreed within 0.13 meV per atom in nine of ten, but about one magnetic run in fifty ended in another state."}, "notes": ["A learned potential took the relaxation's first steps, and DFT finished it. No distortion of lower symmetry was looked for, except any that an order of spins or orbitals brings, so the crystal may be unstable against one.", "The values with spin–orbit coupling rest on a further run, with no atom moved and the spins started along c. All the others leave it out. In our tests on four compounds of Pb, formation energies lay 0.12 eV per atom below measured enthalpies on average without the coupling, and 0.03 below with it.", "The hull is built from a list of measured and predicted phases of these elements, in the same method. Most of those were relaxed by a learned potential and then loosely by DFT, which in a few left the potential's cell as it was.", "In our tests the cohesive energies of 22 transition metals missed by 0.4 eV per atom on average, and a compound carries its elements' errors in proportion.", "Without spin–orbit coupling, which lowers free atoms of Tl, Pb, Bi and Po, the cohesive energy is too high.", "A label such as F1 counts that element's sites, in the structure's order.", "The formation energy is relative to bcc K, rhombohedral Bi, fcc Cu and F₂ molecules.", "Our list of phases has no other structure of this formula, so none was compared.", "Without a U, r²SCAN can turn an insulating oxide or halide with moments into a metal.", "r²SCAN can give a metal moments that are too large, or that the real one lacks, and can choose the wrong order."], "caution": "Some of these results are doubtful; see the notes after them.", "values": {"formation_energy_eV_per_atom": -2.251, "energy_above_hull_meV_per_atom": 52, "cohesive_energy_eV_per_atom": 3.71, "band_gap_eV": 0.0, "states_at_fermi_level_per_eV_per_atom": 0.05, "unenhanced_sommerfeld_coefficient_mJ_per_K2_per_mol_of_atoms": 0.12, "density_g_per_cm3": 4.59, "volume_Å3_per_atom": 14.18, "magnetic_order": "ferromagnetic", "kind_of_order_is_decided_in_this_method": false, "net_moment_μB_per_formula_unit": 4.0, "formation_energy_with_spin_orbit_eV_per_atom": -2.217, "band_gap_with_spin_orbit_eV": 0.0, "states_at_fermi_level_with_spin_orbit_per_eV_per_atom": 0.05, "dimensions_of_bonding": 3, "is_polar": false, "nearest_neighbours_Å": {"Cu–F": 1.89, "Bi–F": 2.41, "K–F": 2.6}, "neighbours": {"K": "9 F (3 at 2.60, 3 at 3.06 and 3 at 3.41 Å) [6 more F at 3.75 Å]", "Bi": "12 F (6 at 2.41 and 6 at 2.81 Å)", "Cu": "6 F (2 at 1.89 and 4 at 1.97 Å) [CuF₆ octahedron, angles 83 to 97°]", "F1": "2 Cu at 1.97 Å (143° apart), 1 Bi at 2.81 Å and 2 K at 3.06 and 3.41 Å", "F2": "1 Cu at 1.89 Å, 1 Bi at 2.41 Å and 1 K at 2.60 Å"}, "shortest_distances_of_other_pairs_Å": {"Bi–Cu": 3.4, "K–K": 3.49, "Cu–Cu": 3.74}, "lowest_mixture_of_other_formulas": [{"formula": "K3Cu5F15", "space_group": "P4/mbm", "share_of_atoms": 0.639, "formation_energy_eV_per_atom": -2.174, "structure_is_by_analogy": true}, {"formula": "KBi4F13", "space_group": "I-4", "share_of_atoms": 0.25, "formation_energy_eV_per_atom": -2.687, "structure_is_by_analogy": true}, {"formula": "KCuF3", "space_group": "I4/mcm", "share_of_atoms": 0.069, "formation_energy_eV_per_atom": -2.39, "structure_is_from": "the Materials Project"}, {"formula": "CuF2", "space_group": "P2_1/c", "share_of_atoms": 0.042, "formation_energy_eV_per_atom": -1.833, "structure_is_from": "the Materials Project"}], "energy_above_that_mixture_meV_per_atom": 52}, "structure": {"cell": {"a": 7.487, "c": 15.777}, "sites": [["K", "6c", 0, 0, 0.3893], ["Bi", "3a", 0, 0, 0], ["Cu", "9d", 0.5, 0, 0.5], ["F", "18h", 0.1243, 0.8757, 0.1461], ["F", "18h", 0.1566, 0.8434, 0.714]], "relaxed_in": "r²SCAN", "before_relaxation": {"source": "a calculated one from the Alexandria database", "space_group": "R-3m", "cell": {"a": 7.528, "c": 16.527}, "sites": [["K", "6c", 0, 0, 0.3857], ["Bi", "3a", 0, 0, 0], ["Cu", "9d", 0.5, 0, 0.5], ["F", "18h", 0.1266, 0.8734, 0.1506], ["F", "18h", 0.1611, 0.8389, 0.7151]]}}, "notes_on_the_results": {"notes": ["The states at the Fermi level are averaged over about 0.1 eV. Its bands overlap so little that this average may be what gives it most of them, so they and the Sommerfeld coefficient are only rough.", "Through its 12 F, Bi shares faces with 6 Cu. Through its 6 F, Cu shares faces with 2 Bi, and corners with 4 Cu (Cu–F–Cu 143°). That count leaves out K.", "The magnetic order is undecided, since the lowest states are too close to rank with confidence.", "Any gap is under 0.05 eV, as the valence and conduction bands touch or nearly do. They are at most 0.01 eV apart.", "With spin–orbit coupling any gap is at most 0.03 eV."]}, "run_times": {"relaxation_and_ground_state": ["The learned potential PET-MAD, first guess at the structure, which DFT may not use (18 atoms): 17 s on 4 vCPUs (AMD EPYC).", "r²SCAN single point, 3 runs (18 atoms): from 15 s (5×5×5 k-mesh, light settings) to 31 s (50 k-points, spin-polarised) on 4 vCPUs (Intel Xeon), summing to 72 s.", "r²SCAN single point, 15 runs (spin-polarised): from 11 s (18 atoms, 196 k-points, light settings) to 2.5 min (72 atoms, 100 k-points) on 16 vCPUs (Intel Xeon), summing to 11 min.", "r²SCAN relaxation, 4 runs (spin-polarised): from 11 s (18 atoms, 80 k-points, 2 steps) to 2.7 min (36 atoms, 108 k-points, 11 steps) on 16 vCPUs (Intel Xeon), summing to 5.2 min.", "r²SCAN single point with band energies, 6 runs (18 atoms, 400 k-points, spin-polarised): from 16 s (bands at 11 k-points) to 2.1 min (bands at 362 k-points) on 16 vCPUs (Intel Xeon), summing to 4.0 min.", "r²SCAN single point with density of states (18 atoms, 80 k-points, 640-point k-mesh for the density of states, spin-polarised): 37 s on 16 vCPUs (Intel Xeon).", "r²SCAN+SOC single point with density of states (18 atoms, 80 k-points, 640-point k-mesh for the density of states): 3.2 min on 16 vCPUs (Intel Xeon).", "r²SCAN+SOC single point with band energies (18 atoms, 80 k-points, bands at 16 k-points): 33 s on 16 vCPUs (Intel Xeon).", "Together these used 6.7 vCPU-hours."]}}